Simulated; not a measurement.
{"formula": "Rb2SrCaCl6", "space_group": "P2_1/c", "property": "electric field gradients and quadrupole couplings", "method": {"name": "r²SCAN+rVV10", "program": "dft", "known_error": "In our tests on 74 crystals, 83 quadrupole couplings of various elements lay typically 10% from the measured ones, and within 25% four times in five, though small ones can be far off."}, "notes": ["The gradients are for atoms at rest. Vzz is the tensor's principal value of largest size. A coupling is the size of eQVzz/h, for the isotope's tabulated quadrupole moment Q (Stone, IAEA, INDC(NDS)-0833, 2021). A site's number counts its element's sites in the structure's order.", "The remaining notes are on the crystal's structure and ground state.", "The gap of a halide in r²SCAN+rVV10 is typically 25 to 35% too narrow, by our tests."], "structure": {"cell": {"a": 7.417, "b": 7.785, "c": 13.025, "beta": 124.5}, "sites": [["Rb", "4e", 0.2719, 0.0673, 0.7506], ["Sr", "2a", 0, 0, 0], ["Ca", "2d", 0.5, 0, 0.5], ["Cl", "4e", 0.165, 0.0236, 0.2569], ["Cl", "4e", 0.2487, 0.6936, 0.0466], ["Cl", "4e", 0.3594, 0.2064, 0.048]], "relaxed_in": "r²SCAN+rVV10", "starting_structure": "a calculated one from the Alexandria database"}, "values": {"sites": {"Rb": {"Vzz_1e21_V_per_m2": -1.65, "asymmetry": 0.09, "isotope": "87Rb", "quadrupole_coupling_size_MHz": 5.33, "highest_NQR_line_MHz": 2.67}, "Sr": {"Vzz_1e21_V_per_m2": 0.54, "asymmetry": 0.66, "isotope": "87Sr", "quadrupole_coupling_size_MHz": 4.01, "highest_NQR_line_MHz": 0.645}, "Ca": {"Vzz_1e21_V_per_m2": 0.28, "asymmetry": 0.55, "isotope": "43Ca", "quadrupole_coupling_size_MHz": 0.276, "highest_NQR_line_MHz": 0.057}, "Cl1": {"Vzz_1e21_V_per_m2": 2.83, "asymmetry": 0.34, "Vzz_axis": "towards a neighbouring Ca", "isotope": "35Cl", "quadrupole_coupling_size_MHz": 5.58, "highest_NQR_line_MHz": 2.84}, "Cl2": {"Vzz_1e21_V_per_m2": 2.78, "asymmetry": 0.29, "Vzz_axis": "at 16° to its shortest bond (to Ca)", "isotope": "35Cl", "quadrupole_coupling_size_MHz": 5.49, "highest_NQR_line_MHz": 2.78}, "Cl3": {"Vzz_1e21_V_per_m2": 2.84, "asymmetry": 0.33, "Vzz_axis": "towards a neighbouring Ca", "isotope": "35Cl", "quadrupole_coupling_size_MHz": 5.61, "highest_NQR_line_MHz": 2.86}}}, "ground_state": {"method": "r²SCAN+rVV10", "program": "dft", "energy_above_hull_meV_per_atom": 19, "magnetic_order": "none"}, "notes_on_the_results": {"notes": ["By Löwdin's projections, Cl1's p orbital along the axis of Vzz holds 1.82 electrons, and the two across it 1.89 each on average; Cl2's p orbital along the axis of Vzz holds 1.83 electrons, and the two across it 1.90 each on average; Cl3's p orbital along the axis of Vzz holds 1.83 electrons, and the two across it 1.90 each on average. These counts move charge from anions to cations, so they compare only between sites with like neighbours, and to about 0.03 electron. In our tests an imbalance of under 0.2 electron followed the gradient poorly."]}, "run_times": {"this_property": ["r²SCAN+rVV10 single point with electric field gradients (20 atoms, 72 k-points): 8 s on 16 vCPUs (AMD EPYC).", "r²SCAN+rVV10 single point (20 atoms, 72 k-points): 29 s on 16 vCPUs (Intel Xeon).", "Together these used 9.9 vCPU-minutes."]}}